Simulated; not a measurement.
{"formula": "Nd2CuO4", "space_group": "Cmce", "property": "refractive index and optical absorption", "method": {"name": "r²SCAN by independent particles, moved to HSE06's gap, without excitons, local fields, phonons or spin–orbit coupling", "program": "our DFT code", "known_error": "We have no test on magnets or with 4f electrons held in the core, and in our tests on 54 other crystals with direct gaps over 1.2 eV, it missed the refractive index measured below the gap by 3% on average."}, "notes": ["The onsets share the error of HSE06's gap. In our tests on nine magnetic oxides of copper, HSE06's gap was always wider than the measured one, by 1.4 eV on average.", "Coordinates of k are in the reciprocal axes of the conventional cell.", "The remaining notes are on the crystal's structure and ground state.", "A real form can lie above another if it is made at high pressure or temperature. DFT can also misrank two forms, as r²SCAN puts rutile above anatase, and hcp Co above bcc.", "Nd is calculated as trivalent, with its 4f electrons held in the core, so their moment and levels are left out. Its PAW file is pslibrary's, regenerated with an added f projector that was set by agreement with VASP.", "r²SCAN can choose the wrong magnetic order, or give one to a crystal that really has none."], "caution": "Some of these results are doubtful; see the notes after them.", "values": {"refractive_index_at_long_wavelengths": 2.17, "electronic_permittivity": 4.7, "refractive_index_at_589_nm": 2.25, "refractive_index_at_589_nm_by_polarisation": {"along a": 2.3, "along b": 2.07, "along c": 2.37}, "birefringence_at_long_wavelengths": 0.224, "birefringence_at_589_nm": 0.307, "abbe_number": 17, "onset_of_direct_absorption_at_1_per_μm_eV": 3.53, "onset_above_band_gap_eV": 0.21, "onset_of_direct_absorption_at_10_per_μm_eV": 3.64, "direct_absorption_at_589_nm_per_μm": 0, "efficiency_of_an_ideal_solar_cell_0.5_μm_thick_by_direct_absorption_percent": 1.0}, "structure": {"cell": {"a": 5.225, "b": 12.812, "c": 5.473}, "sites": [["Nd", "8f", 0, 0.1385, 0.4849], ["Cu", "4a", 0, 0, 0], ["O", "8e", 0.25, 0.4856, 0.25], ["O", "8f", 0, 0.1854, 0.0636]], "relaxed_in": "r²SCAN", "starting_structure": "a calculated one from the Materials Project"}, "ground_state": {"method": "r²SCAN", "program": "our DFT code", "energy_above_hull_meV_per_atom": 48, "magnetic_order_without_4f_moments": "antiferromagnetic"}, "notes_on_the_results": {"notes": ["Every transition is moved up by 2.53 eV, which makes the least direct gap 3.53 eV, as in HSE06. The band gap in HSE06 is 3.32 eV, and without phonons nothing is absorbed between the two.", "The transition across r²SCAN's least direct gap, at the zone-boundary point k = (0.5, 0.5, 0.5), is forbidden or nearly so: its Kane energy 2|p|²/m is under 0.01 eV. No transition at that point up to 3.0 eV higher has a mean Kane energy of 1 eV.", "Some polarisation reaches 1 per μm at 3.53 eV, and at 4.92 eV all of them do, a spread of 1.39 eV. By axis, it is first reached at 3.53 eV along a, 4.92 eV along b and 3.53 eV along c.", "Up to 11 eV, the mean ε₂, smoothed by 0.1 eV, has peaks of 5.4 at 4.0 eV, 4.5 at 4.6 eV, 0.72 at 6.5 eV and 7.7 at 10.1 eV.", "The shift exceeds the gap that it corrects, so the strength of the absorption near the edge is uncertain. Where that absorption is strong, the index is uncertain too, even at long wavelengths. In a magnet one shift for all transitions is crude, and those within an ion's own shell, which colour many such crystals, are missing. The 4f electrons of Nd are held in the core, so every transition from or to them is missing, and the real crystal can absorb light below these onsets.", "The remaining notes are on the crystal's structure and ground state.", "The crystal lies 48 meV per atom above another structure of this formula, a measured one (COD 2101454) in space group I4/mmm.", "Without a U, the gap in r²SCAN of a compound with moments on an open d shell can be several times too narrow."]}, "run_times": {"this_property": ["Our DFT code, HSE06 single point with band energies (14 atoms, 36 k-points, bands at 4 k-points, spin-polarised): 3.2 min on 16 vCPUs (AMD EPYC).", "Our DFT code, r²SCAN single point with independent-particle optics, 2 runs (14 atoms, 200 k-points, spin-polarised): 32 s (1 k-point for the optics, 39 empty bands) and 9.8 min (61 empty bands, k·p interpolation between the k-points) on 16 vCPUs (AMD EPYC).", "Together these used 3.6 vCPU-hours."]}}